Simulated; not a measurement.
{"material": "amorphous GaYO₃ on 4H-SiC", "family": "amorphous insulators on GaN and silicon carbide", "design": {"channel": "4H-SiC", "host": "Y", "guest": "Ga", "share": 0.5, "nitrogen": 0}, "what": "one periodic stack of amorphous GaYO₃ and 4H-SiC(0001), with two interfaces", "formula": "Ga20Y20C120H24O72Si120", "method": "Quenched from the melt with the learned potential PET-MAD, and partly relaxed in r²SCAN with the channel's inner planes held. The barriers use this stack's line-up, HSE06 edges for the channel, and dielectric-dependent PBE0 edges for the vibrating glass. The channel is two mirrored halves, whose backs are capped with hydrogen and face each other across a gap.", "check_against_measurements": {"summary": "Barriers for holes were compared with 18 photoemission values from three groups, mostly of simple oxides on GaN. A change of insulator within one group's values was 0.63 eV off, against 1.03 eV for predicting no change, but among the metal oxides alone it was hardly better than predicting no change. Barriers for electrons failed the same check (1.6 eV off, no better than no change), and oxynitrides, the interface's own dipole and the other properties are unchecked.", "properties": {"barrier for holes": {"bar": "missed, with an error in a change of 0.63 eV, where 0.5 was allowed and predicting no change gives 1.03", "least_change_taken_as_resolved": "0.65 eV"}}, "failed": {"barrier for electrons": "an error in a change of 1.63 eV, against a bar of 0.50 and 1.60 for predicting no change"}}, "known_limit": "Against 12 measured cases on GaN and SiC, ten of this method's conduction edges were within about 0.8 eV, as often high as low. MgO's was about 3 eV too low, and that of an oxide of Al and Ti 1.5 eV too high. So a change in the barrier for electrons between insulators was no better than predicting none.", "caveats": ["By our own rule, a cell is partly crystallised if its cations' strongest Bragg peak is over half a perfect crystal's. Glassy ones have 0.15 to 0.4 of it, and some lie between.", "The hybrid's gaps of these glasses can miss those of real films by about 2 eV either way. Silica's is 9.9 eV against a measured 8.9 (Afanas'ev and Stesmans, 2000), and MgO's barriers on GaN are 2.3 eV for holes and 0.1 for electrons, against a measured 1.2 and 2.8 (Supardan and colleagues, 2019)."], "quench_ps": 13.8, "partly_crystallised": false, "strongest_bragg_peak_of_the_cations": 0.206, "barriers_ev": {"electrons": -0.18, "holes": 2.467}, "r2scan_gap_at_one_k_point_ev": 2.145, "largest_force_left_ev_angstrom": 0.036, "structure_from_learned_potential": {"lattice_angstrom": [[9.228, 5.328, 0.0], [-9.228, 5.328, 0.0], [0.0, 0.0, 44.745]], "sites_fractional": [["Si", 0.9964, 0.5003, 0.6123], ["Si", 0.1672, 0.8338, 0.6124], ["Si", 0.002, 0.0001, 0.6118], ["Si", 0.1571, 0.3267, 0.6126], ["Si", 0.3293, 0.6625, 0.6125], ["Si", 0.3331, 0.1657, 0.6126], ["Si", 0.497, 0.4972, 0.6135], ["Si", 0.6613, 0.8303, 0.6119], ["Si", 0.4959, 0.9979, 0.6116], ["Si", 0.6649, 0.3315, 0.6134], ["Si", 0.8317, 0.6698, 0.6119], ["Si", 0.8292, 0.1623, 0.613], ["C", 0.1648, 0.6661, 0.5985], ["C", 0.331, 0.9989, 0.598], ["C", 0.1657, 0.1662, 0.598], ["C", 0.3279, 0.4951, 0.5992], ["C", 0.4962, 0.8299, 0.5983], ["C", 0.4989, 0.3322, 0.5989], ["C", 0.6635, 0.6657, 0.5986], ["C", 0.832, 0.9973, 0.5989], ["C", 0.6653, 0.1647, 0.5986], ["C", 0.8311, 0.5015, 0.5987], ["C", 0.0006, 0.8336, 0.5984], ["C", 0.9937, 0.3311, 0.599], ["Si", 0.1664, 0.6668, 0.5562], ["Si", 0.3329, 0.9998, 0.5561], ["Si", 0.1668, 0.1669, 0.5561], ["Si", 0.3322, 0.4988, 0.5567], ["Si", 0.4992, 0.8325, 0.5561], ["Si", 0.4998, 0.3331, 0.5566], ["Si", 0.6658, 0.6663, 0.5563], ["Si", 0.8331, 0.9996, 0.5563], ["Si", 0.6667, 0.1666, 0.5564], ["Si", 0.8328, 0.5002, 0.5564], ["Si", 0.0004, 0.8335, 0.5561], ["Si", 0.9986, 0.3328, 0.5564], ["C", 0.1667, 0.5, 0.5422], ["C", 0.3333, 0.8333, 0.5422], ["C", 0.1667, 1.0, 0.5422], ["C", 0.3333, 0.3333, 0.5422], ["C", 0.5, 0.6667, 0.5422], ["C", 0.5, 0.1667, 0.5422], ["C", 0.6667, 0.5, 0.5422], ["C", 0.8333, 0.8333, 0.5422], ["C", 0.6667, 1.0, 0.5422], ["C", 0.8333, 0.3333, 0.5422], ["C", 0.0, 0.6667, 0.5422], ["C", 0.0, 0.1667, 0.5422], ["Si", 0.1667, 0.5, 0.4999], ["Si", 0.3333, 0.8333, 0.4999], ["Si", 0.1667, 1.0, 0.4999], ["Si", 0.3333, 0.3333, 0.4999], ["Si", 0.5, 0.6667, 0.4999], ["Si", 0.5, 0.1667, 0.4999], ["Si", 0.6667, 0.5, 0.4999], ["Si", 0.8333, 0.8333, 0.4999], ["Si", 0.6667, 1.0, 0.4999], ["Si", 0.8333, 0.3333, 0.4999], ["Si", 0.0, 0.6667, 0.4999], ["Si", 0.0, 0.1667, 0.4999], ["C", 0.1667, 0.6667, 0.4858], ["C", 0.3333, 0.0, 0.4858], ["C", 0.1667, 0.1667, 0.4858], ["C", 0.3333, 0.5, 0.4858], ["C", 0.5, 0.8333, 0.4858], ["C", 0.5, 0.3333, 0.4858], ["C", 0.6667, 0.6667, 0.4858], ["C", 0.8333, 0.0, 0.4858], ["C", 0.6667, 0.1667, 0.4858], ["C", 0.8333, 0.5, 0.4858], ["C", 0.0, 0.8333, 0.4858], ["C", 0.0, 0.3333, 0.4858], ["Si", 0.1667, 0.6667, 0.4436], ["Si", 0.3333, 0.0, 0.4436], ["Si", 0.1667, 0.1667, 0.4436], ["Si", 0.3333, 0.5, 0.4436], ["Si", 0.5, 0.8333, 0.4436], ["Si", 0.5, 0.3333, 0.4436], ["Si", 0.6667, 0.6667, 0.4436], ["Si", 0.8333, 0.0, 0.4436], ["Si", 0.6667, 0.1667, 0.4436], ["Si", 0.8333, 0.5, 0.4436], ["Si", 0.0, 0.8333, 0.4436], ["Si", 0.0, 0.3333, 0.4436], ["C", 1.0, 0.5, 0.4297], ["C", 0.1667, 0.8333, 0.4297], ["C", 0.0, 0.0, 0.4297], ["C", 0.1667, 0.3333, 0.4297], ["C", 0.3333, 0.6667, 0.4297], ["C", 0.3333, 0.1667, 0.4297], ["C", 0.5, 0.5, 0.4297], ["C", 0.6667, 0.8333, 0.4297], ["C", 0.5, 1.0, 0.4297], ["C", 0.6667, 0.3333, 0.4297], ["C", 0.8333, 0.6667, 0.4297], ["C", 0.8333, 0.1667, 0.4297], ["Si", 1.0, 0.5, 0.3874], ["Si", 0.1667, 0.8333, 0.3874], ["Si", 0.0, 0.0, 0.3874], ["Si", 0.1667, 0.3333, 0.3874], ["Si", 0.3333, 0.6667, 0.3874], ["Si", 0.3333, 0.1667, 0.3874], ["Si", 0.5, 0.5, 0.3874], ["Si", 0.6667, 0.8333, 0.3874], ["Si", 0.5, 1.0, 0.3874], ["Si", 0.6667, 0.3333, 0.3874], ["Si", 0.8333, 0.6667, 0.3874], ["Si", 0.8333, 0.1667, 0.3874], ["C", 0.1667, 0.6667, 0.3733], ["C", 0.3333, 0.0, 0.3733], ["C", 0.1667, 0.1667, 0.3733], ["C", 0.3333, 0.5, 0.3733], ["C", 0.5, 0.8333, 0.3733], ["C", 0.5, 0.3333, 0.3733], ["C", 0.6667, 0.6667, 0.3733], ["C", 0.8333, 0.0, 0.3733], ["C", 0.6667, 0.1667, 0.3733], ["C", 0.8333, 0.5, 0.3733], ["C", 0.0, 0.8333, 0.3733], ["C", 0.0, 0.3333, 0.3733], ["H", 0.1667, 0.6667, 0.3494], ["H", 0.3333, 0.0, 0.3494], ["H", 0.1667, 0.1667, 0.3494], ["H", 0.3333, 0.5, 0.3494], ["H", 0.5, 0.8333, 0.3494], ["H", 0.5, 0.3333, 0.3494], ["H", 0.6667, 0.6667, 0.3494], ["H", 0.8333, 0.0, 0.3494], ["H", 0.6667, 0.1667, 0.3494], ["H", 0.8333, 0.5, 0.3494], ["H", 0.0, 0.8333, 0.3494], ["H", 0.0, 0.3333, 0.3494], ["Si", 0.0034, 0.5062, 0.002], ["Si", 0.1675, 0.8349, 0.9997], ["Si", 0.9989, 0.0045, 0.9994], ["Si", 0.17, 0.3386, 0.9979], ["Si", 0.3392, 0.6691, 0.0], ["Si", 0.3296, 0.1661, 0.9991], ["Si", 0.5039, 0.509, 0.9977], ["Si", 0.6697, 0.8478, 0.999], ["Si", 0.4981, 0.0025, 0.9998], ["Si", 0.6653, 0.3369, 0.0002], ["Si", 0.8353, 0.6762, 0.9996], ["Si", 0.8383, 0.1766, 0.0002], ["C", 0.1713, 0.6709, 0.0142], ["C", 0.3333, 0.0023, 0.0138], ["C", 0.1662, 0.1709, 0.0134], ["C", 0.3362, 0.5016, 0.0135], ["C", 0.5021, 0.8389, 0.0142], ["C", 0.4981, 0.3375, 0.0127], ["C", 0.6682, 0.6764, 0.0123], ["C", 0.8347, 0.0079, 0.014], ["C", 0.667, 0.1699, 0.0135], ["C", 0.8337, 0.5062, 0.0142], ["C", 0.0019, 0.8379, 0.0139], ["C", 0.0043, 0.3389, 0.0139], ["Si", 0.1678, 0.6676, 0.0563], ["Si", 0.3333, 0.0004, 0.0561], ["Si", 0.1667, 0.1677, 0.0557], ["Si", 0.3338, 0.4996, 0.0558], ["Si", 0.5006, 0.8343, 0.0562], ["Si", 0.4991, 0.3342, 0.0555], ["Si", 0.6666, 0.6684, 0.0556], ["Si", 0.8333, 0.0012, 0.0562], ["Si", 0.6665, 0.1669, 0.0561], ["Si", 0.8332, 0.5013, 0.0563], ["Si", 0.0004, 0.834, 0.056], ["Si", 0.0011, 0.3338, 0.0563], ["C", 0.1667, 0.5, 0.0702], ["C", 0.3333, 0.8333, 0.0702], ["C", 0.1667, 1.0, 0.0702], ["C", 0.3333, 0.3333, 0.0702], ["C", 0.5, 0.6667, 0.0702], ["C", 0.5, 0.1667, 0.0702], ["C", 0.6667, 0.5, 0.0702], ["C", 0.8333, 0.8333, 0.0702], ["C", 0.6667, 1.0, 0.0702], ["C", 0.8333, 0.3333, 0.0702], ["C", 0.0, 0.6667, 0.0702], ["C", 0.0, 0.1667, 0.0702], ["Si", 0.1667, 0.5, 0.1125], ["Si", 0.3333, 0.8333, 0.1125], ["Si", 0.1667, 1.0, 0.1125], ["Si", 0.3333, 0.3333, 0.1125], ["Si", 0.5, 0.6667, 0.1125], ["Si", 0.5, 0.1667, 0.1125], ["Si", 0.6667, 0.5, 0.1125], ["Si", 0.8333, 0.8333, 0.1125], ["Si", 0.6667, 1.0, 0.1125], ["Si", 0.8333, 0.3333, 0.1125], ["Si", 0.0, 0.6667, 0.1125], ["Si", 0.0, 0.1667, 0.1125], ["C", 0.1667, 0.6667, 0.1266], ["C", 0.3333, 0.0, 0.1266], ["C", 0.1667, 0.1667, 0.1266], ["C", 0.3333, 0.5, 0.1266], ["C", 0.5, 0.8333, 0.1266], ["C", 0.5, 0.3333, 0.1266], ["C", 0.6667, 0.6667, 0.1266], ["C", 0.8333, 0.0, 0.1266], ["C", 0.6667, 0.1667, 0.1266], ["C", 0.8333, 0.5, 0.1266], ["C", 0.0, 0.8333, 0.1266], ["C", 0.0, 0.3333, 0.1266], ["Si", 0.1667, 0.6667, 0.1688], ["Si", 0.3333, 0.0, 0.1688], ["Si", 0.1667, 0.1667, 0.1688], ["Si", 0.3333, 0.5, 0.1688], ["Si", 0.5, 0.8333, 0.1688], ["Si", 0.5, 0.3333, 0.1688], ["Si", 0.6667, 0.6667, 0.1688], ["Si", 0.8333, 0.0, 0.1688], ["Si", 0.6667, 0.1667, 0.1688], ["Si", 0.8333, 0.5, 0.1688], ["Si", 0.0, 0.8333, 0.1688], ["Si", 0.0, 0.3333, 0.1688], ["C", 1.0, 0.5, 0.1828], ["C", 0.1667, 0.8333, 0.1828], ["C", 0.0, 0.0, 0.1828], ["C", 0.1667, 0.3333, 0.1828], ["C", 0.3333, 0.6667, 0.1828], ["C", 0.3333, 0.1667, 0.1828], ["C", 0.5, 0.5, 0.1828], ["C", 0.6667, 0.8333, 0.1828], ["C", 0.5, 1.0, 0.1828], ["C", 0.6667, 0.3333, 0.1828], ["C", 0.8333, 0.6667, 0.1828], ["C", 0.8333, 0.1667, 0.1828], ["Si", 1.0, 0.5, 0.2251], ["Si", 0.1667, 0.8333, 0.2251], ["Si", 0.0, 0.0, 0.2251], ["Si", 0.1667, 0.3333, 0.2251], ["Si", 0.3333, 0.6667, 0.2251], ["Si", 0.3333, 0.1667, 0.2251], ["Si", 0.5, 0.5, 0.2251], ["Si", 0.6667, 0.8333, 0.2251], ["Si", 0.5, 1.0, 0.2251], ["Si", 0.6667, 0.3333, 0.2251], ["Si", 0.8333, 0.6667, 0.2251], ["Si", 0.8333, 0.1667, 0.2251], ["C", 0.1667, 0.6667, 0.2392], ["C", 0.3333, 0.0, 0.2392], ["C", 0.1667, 0.1667, 0.2392], ["C", 0.3333, 0.5, 0.2392], ["C", 0.5, 0.8333, 0.2392], ["C", 0.5, 0.3333, 0.2392], ["C", 0.6667, 0.6667, 0.2392], ["C", 0.8333, 0.0, 0.2392], ["C", 0.6667, 0.1667, 0.2392], ["C", 0.8333, 0.5, 0.2392], ["C", 0.0, 0.8333, 0.2392], ["C", 0.0, 0.3333, 0.2392], ["H", 0.1667, 0.6667, 0.2631], ["H", 0.3333, 0.0, 0.2631], ["H", 0.1667, 0.1667, 0.2631], ["H", 0.3333, 0.5, 0.2631], ["H", 0.5, 0.8333, 0.2631], ["H", 0.5, 0.3333, 0.2631], ["H", 0.6667, 0.6667, 0.2631], ["H", 0.8333, 0.0, 0.2631], ["H", 0.6667, 0.1667, 0.2631], ["H", 0.8333, 0.5, 0.2631], ["H", 0.0, 0.8333, 0.2631], ["H", 0.0, 0.3333, 0.2631], ["Y", 0.3079, 0.783, 0.9321], ["Y", 0.4998, 0.1249, 0.8807], ["O", 0.6762, 0.3363, 0.6491], ["O", 0.1705, 0.836, 0.6501], ["Y", 0.3587, 0.3268, 0.9328], ["O", 0.494, 0.5013, 0.6494], ["O", 0.7285, 0.8859, 0.8813], ["O", 0.2052, 0.1506, 0.7699], ["Ga", 0.5217, 0.5407, 0.8592], ["Y", 0.8119, 0.5006, 0.6793], ["Y", 0.824, 0.1253, 0.8665], ["O", 0.5844, 0.5226, 0.7674], ["Y", 0.2632, 0.73, 0.7997], ["Ga", 0.5233, 0.8339, 0.8627], ["Ga", 0.9577, 0.7189, 0.7938], ["O", 0.8417, 0.1882, 0.9627], ["O", 0.5156, 0.6893, 0.8374], ["O", 0.9933, 0.8397, 0.8903], ["Y", 0.6708, 0.7167, 0.7982], ["O", 0.0353, 0.3084, 0.8809], ["O", 0.4355, 0.1629, 0.7422], ["O", 0.6745, 0.8767, 0.9613], ["O", 0.0601, 0.3323, 0.7693], ["O", 0.5167, 0.3068, 0.9041], ["Ga", 0.493, 0.0229, 0.74], ["O", 0.0771, 0.686, 0.7639], ["O", 0.6775, 0.1027, 0.906], ["O", 0.8204, 0.5133, 0.7949], ["O", 0.8272, 0.7224, 0.8316], ["O", 0.4979, 0.9976, 0.9625], ["O", 0.8319, 0.6733, 0.9621], ["O", 0.3375, 0.6125, 0.7705], ["Ga", 0.0294, 0.362, 0.809], ["O", 0.1299, 0.3062, 0.6492], ["O", 0.1718, 0.3467, 0.9609], ["O", 0.9446, 0.2165, 0.71], ["O", 0.4942, 0.992, 0.6476], ["O", 0.5697, 0.7517, 0.7297], ["O", 0.5991, 0.0184, 0.8442], ["Ga", 0.7021, 0.4426, 0.8925], ["O", 0.6815, 0.1411, 0.7583], ["Y", 0.1679, 0.8582, 0.8619], ["Ga", 0.5701, 0.5777, 0.7294], ["Ga", 0.2566, 0.1457, 0.7295], ["O", 0.3843, 0.4106, 0.7263], ["O", 0.9696, 0.0309, 0.8456], ["O", 0.103, 0.5373, 0.8255], ["Y", 0.3122, 0.3993, 0.7775], ["O", 0.5128, 0.5242, 0.9602], ["O", 0.6072, 0.0137, 0.7068], ["Y", 0.1137, 0.9635, 0.9325], ["Y", 0.6154, 0.714, 0.9265], ["O", 0.1699, 0.8311, 0.9631], ["O", 0.7292, 0.95, 0.7873], ["Ga", 0.3746, 0.6891, 0.7319], ["O", 0.4585, 0.7457, 0.9003], ["O", 0.1779, 0.1609, 0.909], ["O", 0.6693, 0.6003, 0.888], ["Ga", 0.6823, 0.4079, 0.8241], ["Y", 0.7686, 0.0073, 0.7345], ["Ga", 0.8573, 0.8367, 0.8649], ["Y", 0.6652, 0.3539, 0.759], ["O", 0.5329, 0.4517, 0.8251], ["O", 0.7073, 0.341, 0.8593], ["O", 0.3273, 0.1564, 0.6488], ["O", 0.3108, 0.0952, 0.8479], ["O", 0.1677, 0.9546, 0.7113], ["O", 0.8335, 0.6859, 0.6488], ["Y", 0.0197, 0.3744, 0.9293], ["O", 0.3376, 0.8402, 0.7289], ["O", 0.1528, 0.5878, 0.9088], ["O", 0.0142, 0.0028, 0.6491], ["O", 0.898, 0.8409, 0.7768], ["O", 0.8471, 0.9451, 0.6949], ["O", 0.3149, 0.1527, 0.9627], ["Ga", 0.1393, 0.7872, 0.7288], ["O", 0.2381, 0.5568, 0.7053], ["O", 0.3154, 0.6521, 0.6494], ["O", 0.1805, 0.1802, 0.6948], ["Ga", 0.833, 0.5093, 0.9507], ["O", 0.0007, 0.5144, 0.6491], ["Y", 0.3143, 0.4206, 0.6794], ["O", 0.9862, 0.996, 0.9638], ["Ga", 0.6433, 0.0012, 0.6679], ["O", 0.1739, 0.3064, 0.8189], ["O", 0.3511, 0.4386, 0.88], ["O", 0.6716, 0.3459, 0.9639], ["Ga", 0.6733, 0.0517, 0.9448], ["O", 0.8573, 0.4676, 0.913], ["Ga", 0.1787, 0.0116, 0.6703], ["Y", 0.0164, 0.4242, 0.7294], ["O", 0.3029, 0.9485, 0.9017], ["O", 0.8561, 0.1981, 0.817], ["Ga", 0.6493, 0.0744, 0.8005], ["O", 0.3203, 0.7787, 0.8499], ["O", 0.143, 0.8541, 0.8116], ["O", 0.4403, 0.9525, 0.785], ["O", 0.582, 0.2294, 0.8031], ["Ga", 0.7604, 0.7739, 0.6747], ["Y", 0.2224, 0.5462, 0.8687], ["Ga", 0.1687, 0.6619, 0.6689], ["O", 0.7018, 0.6158, 0.7002], ["Ga", 0.9843, 0.1366, 0.6769], ["O", 0.8072, 0.4087, 0.7229], ["Y", 0.975, 0.0648, 0.7975], ["Y", 0.1873, 0.2123, 0.8638], ["O", 0.0488, 0.6463, 0.7002], ["Y", 0.3407, 0.0811, 0.7996], ["O", 0.8244, 0.1399, 0.6505], ["O", 0.9971, 0.5079, 0.9653], ["O", 0.6555, 0.8344, 0.6497], ["O", 0.3575, 0.6712, 0.9644]]}, "structure_after_r2scan": {"lattice_angstrom": [[9.228, 5.328, 0.0], [-9.228, 5.328, 0.0], [0.0, 0.0, 44.745]], "sites_fractional": [["Si", 0.9958, 0.497, 0.6111], ["Si", 0.1668, 0.8336, 0.6107], ["Si", 0.0032, 0.9984, 0.6114], ["Si", 0.1592, 0.3256, 0.6135], ["Si", 0.3316, 0.6618, 0.6128], ["Si", 0.3344, 0.1661, 0.6126], ["Si", 0.4982, 0.4966, 0.6134], ["Si", 0.6631, 0.8284, 0.612], ["Si", 0.4977, 0.9969, 0.6126], ["Si", 0.6649, 0.3293, 0.6133], ["Si", 0.8329, 0.6666, 0.6116], ["Si", 0.83, 0.1596, 0.6136], ["C", 0.1658, 0.665, 0.5983], ["C", 0.3332, 0.999, 0.5982], ["C", 0.1668, 0.1655, 0.598], ["C", 0.329, 0.4944, 0.5994], ["C", 0.4978, 0.8295, 0.5986], ["C", 0.4998, 0.3315, 0.5988], ["C", 0.6648, 0.6642, 0.5986], ["C", 0.833, 0.9958, 0.599], ["C", 0.666, 0.1629, 0.599], ["C", 0.8308, 0.4986, 0.5982], ["C", 0.0001, 0.8318, 0.5977], ["C", 0.9951, 0.3285, 0.5993], ["Si", 0.1668, 0.6666, 0.556], ["Si", 0.3337, 0.0002, 0.5561], ["Si", 0.1671, 0.167, 0.5561], ["Si", 0.3323, 0.4985, 0.5568], ["Si", 0.4995, 0.8324, 0.5563], ["Si", 0.4998, 0.333, 0.5566], ["Si", 0.666, 0.666, 0.5563], ["Si", 0.8332, 0.9993, 0.5563], ["Si", 0.6668, 0.1661, 0.5566], ["Si", 0.8324, 0.4996, 0.5561], ["Si", 0.0001, 0.8332, 0.5557], ["Si", 0.9987, 0.3319, 0.5565], ["C", 0.1667, 0.5, 0.5422], ["C", 0.3333, 0.8333, 0.5422], ["C", 0.1667, 1.0, 0.5422], ["C", 0.3333, 0.3333, 0.5422], ["C", 0.5, 0.6667, 0.5422], ["C", 0.5, 0.1667, 0.5422], ["C", 0.6667, 0.5, 0.5422], ["C", 0.8333, 0.8333, 0.5422], ["C", 0.6667, 1.0, 0.5422], ["C", 0.8333, 0.3333, 0.5422], ["C", 0.0, 0.6667, 0.5422], ["C", 0.0, 0.1667, 0.5422], ["Si", 0.1667, 0.5, 0.4999], ["Si", 0.3333, 0.8333, 0.4999], ["Si", 0.1667, 1.0, 0.4999], ["Si", 0.3333, 0.3333, 0.4999], ["Si", 0.5, 0.6667, 0.4999], ["Si", 0.5, 0.1667, 0.4999], ["Si", 0.6667, 0.5, 0.4999], ["Si", 0.8333, 0.8333, 0.4999], ["Si", 0.6667, 1.0, 0.4999], ["Si", 0.8333, 0.3333, 0.4999], ["Si", 0.0, 0.6667, 0.4999], ["Si", 0.0, 0.1667, 0.4999], ["C", 0.1667, 0.6667, 0.4858], ["C", 0.3333, 0.0, 0.4858], ["C", 0.1667, 0.1667, 0.4858], ["C", 0.3333, 0.5, 0.4858], ["C", 0.5, 0.8333, 0.4858], ["C", 0.5, 0.3333, 0.4858], ["C", 0.6667, 0.6667, 0.4858], ["C", 0.8333, 0.0, 0.4858], ["C", 0.6667, 0.1667, 0.4858], ["C", 0.8333, 0.5, 0.4858], ["C", 0.0, 0.8333, 0.4858], ["C", 0.0, 0.3333, 0.4858], ["Si", 0.1667, 0.6667, 0.4436], ["Si", 0.3333, 0.0, 0.4436], ["Si", 0.1667, 0.1667, 0.4436], ["Si", 0.3333, 0.5, 0.4436], ["Si", 0.5, 0.8333, 0.4436], ["Si", 0.5, 0.3333, 0.4436], ["Si", 0.6667, 0.6667, 0.4436], ["Si", 0.8333, 0.0, 0.4436], ["Si", 0.6667, 0.1667, 0.4436], ["Si", 0.8333, 0.5, 0.4436], ["Si", 0.0, 0.8333, 0.4436], ["Si", 0.0, 0.3333, 0.4436], ["C", 1.0, 0.5, 0.4297], ["C", 0.1667, 0.8333, 0.4297], ["C", 0.0, 0.0, 0.4297], ["C", 0.1667, 0.3333, 0.4297], ["C", 0.3333, 0.6667, 0.4297], ["C", 0.3333, 0.1667, 0.4297], ["C", 0.5, 0.5, 0.4297], ["C", 0.6667, 0.8333, 0.4297], ["C", 0.5, 1.0, 0.4297], ["C", 0.6667, 0.3333, 0.4297], ["C", 0.8333, 0.6667, 0.4297], ["C", 0.8333, 0.1667, 0.4297], ["Si", 1.0, 0.5, 0.3874], ["Si", 0.1667, 0.8333, 0.3874], ["Si", 0.0, 0.0, 0.3874], ["Si", 0.1667, 0.3333, 0.3874], ["Si", 0.3333, 0.6667, 0.3874], ["Si", 0.3333, 0.1667, 0.3874], ["Si", 0.5, 0.5, 0.3874], ["Si", 0.6667, 0.8333, 0.3874], ["Si", 0.5, 1.0, 0.3874], ["Si", 0.6667, 0.3333, 0.3874], ["Si", 0.8333, 0.6667, 0.3874], ["Si", 0.8333, 0.1667, 0.3874], ["C", 0.1667, 0.6667, 0.3733], ["C", 0.3333, 0.0, 0.3733], ["C", 0.1667, 0.1667, 0.3733], ["C", 0.3333, 0.5, 0.3733], ["C", 0.5, 0.8333, 0.3733], ["C", 0.5, 0.3333, 0.3733], ["C", 0.6667, 0.6667, 0.3733], ["C", 0.8333, 0.0, 0.3733], ["C", 0.6667, 0.1667, 0.3733], ["C", 0.8333, 0.5, 0.3733], ["C", 0.0, 0.8333, 0.3733], ["C", 0.0, 0.3333, 0.3733], ["H", 0.1667, 0.6667, 0.3494], ["H", 0.3333, 0.0, 0.3494], ["H", 0.1667, 0.1667, 0.3494], ["H", 0.3333, 0.5, 0.3494], ["H", 0.5, 0.8333, 0.3494], ["H", 0.5, 0.3333, 0.3494], ["H", 0.6667, 0.6667, 0.3494], ["H", 0.8333, 0.0, 0.3494], ["H", 0.6667, 0.1667, 0.3494], ["H", 0.8333, 0.5, 0.3494], ["H", 0.0, 0.8333, 0.3494], ["H", 0.0, 0.3333, 0.3494], ["Si", 0.0031, 0.5039, 0.0025], ["Si", 0.1677, 0.8321, 0.0002], ["Si", 0.9987, 0.002, 0.9993], ["Si", 0.1701, 0.336, 0.9983], ["Si", 0.3387, 0.6664, 0.0007], ["Si", 0.3293, 0.1631, 0.9996], ["Si", 0.5022, 0.5047, 0.9983], ["Si", 0.6686, 0.8443, 0.9997], ["Si", 0.4978, 1.0, 0.0003], ["Si", 0.6646, 0.3342, 0.0004], ["Si", 0.8344, 0.6733, 0.9998], ["Si", 0.8377, 0.1737, 0.0006], ["C", 0.1709, 0.6684, 0.0146], ["C", 0.333, 1.0, 0.0141], ["C", 0.1658, 0.1682, 0.0135], ["C", 0.3356, 0.4992, 0.0139], ["C", 0.5015, 0.8366, 0.0146], ["C", 0.4979, 0.3346, 0.013], ["C", 0.6675, 0.6734, 0.0125], ["C", 0.8348, 0.0054, 0.0141], ["C", 0.6667, 0.1679, 0.0137], ["C", 0.8331, 0.5038, 0.0143], ["C", 0.0015, 0.8355, 0.0137], ["C", 0.004, 0.3367, 0.014], ["Si", 0.1677, 0.6672, 0.0565], ["Si", 0.3332, 0.9998, 0.0562], ["Si", 0.1665, 0.1672, 0.0557], ["Si", 0.3336, 0.499, 0.0559], ["Si", 0.5004, 0.8339, 0.0564], ["Si", 0.4989, 0.3336, 0.0557], ["Si", 0.6665, 0.668, 0.0557], ["Si", 0.8335, 0.0008, 0.0562], ["Si", 0.6664, 0.1664, 0.0561], ["Si", 0.8331, 0.501, 0.0564], ["Si", 0.0003, 0.8335, 0.056], ["Si", 0.0011, 0.3334, 0.0563], ["C", 0.1667, 0.5, 0.0702], ["C", 0.3333, 0.8333, 0.0702], ["C", 0.1667, 1.0, 0.0702], ["C", 0.3333, 0.3333, 0.0702], ["C", 0.5, 0.6667, 0.0702], ["C", 0.5, 0.1667, 0.0702], ["C", 0.6667, 0.5, 0.0702], ["C", 0.8333, 0.8333, 0.0702], ["C", 0.6667, 1.0, 0.0702], ["C", 0.8333, 0.3333, 0.0702], ["C", 0.0, 0.6667, 0.0702], ["C", 0.0, 0.1667, 0.0702], ["Si", 0.1667, 0.5, 0.1125], ["Si", 0.3333, 0.8333, 0.1125], ["Si", 0.1667, 1.0, 0.1125], ["Si", 0.3333, 0.3333, 0.1125], ["Si", 0.5, 0.6667, 0.1125], ["Si", 0.5, 0.1667, 0.1125], ["Si", 0.6667, 0.5, 0.1125], ["Si", 0.8333, 0.8333, 0.1125], ["Si", 0.6667, 1.0, 0.1125], ["Si", 0.8333, 0.3333, 0.1125], ["Si", 0.0, 0.6667, 0.1125], ["Si", 0.0, 0.1667, 0.1125], ["C", 0.1667, 0.6667, 0.1266], ["C", 0.3333, 0.0, 0.1266], ["C", 0.1667, 0.1667, 0.1266], ["C", 0.3333, 0.5, 0.1266], ["C", 0.5, 0.8333, 0.1266], ["C", 0.5, 0.3333, 0.1266], ["C", 0.6667, 0.6667, 0.1266], ["C", 0.8333, 0.0, 0.1266], ["C", 0.6667, 0.1667, 0.1266], ["C", 0.8333, 0.5, 0.1266], ["C", 0.0, 0.8333, 0.1266], ["C", 0.0, 0.3333, 0.1266], ["Si", 0.1667, 0.6667, 0.1688], ["Si", 0.3333, 0.0, 0.1688], ["Si", 0.1667, 0.1667, 0.1688], ["Si", 0.3333, 0.5, 0.1688], ["Si", 0.5, 0.8333, 0.1688], ["Si", 0.5, 0.3333, 0.1688], ["Si", 0.6667, 0.6667, 0.1688], ["Si", 0.8333, 0.0, 0.1688], ["Si", 0.6667, 0.1667, 0.1688], ["Si", 0.8333, 0.5, 0.1688], ["Si", 0.0, 0.8333, 0.1688], ["Si", 0.0, 0.3333, 0.1688], ["C", 1.0, 0.5, 0.1828], ["C", 0.1667, 0.8333, 0.1828], ["C", 0.0, 0.0, 0.1828], ["C", 0.1667, 0.3333, 0.1828], ["C", 0.3333, 0.6667, 0.1828], ["C", 0.3333, 0.1667, 0.1828], ["C", 0.5, 0.5, 0.1828], ["C", 0.6667, 0.8333, 0.1828], ["C", 0.5, 1.0, 0.1828], ["C", 0.6667, 0.3333, 0.1828], ["C", 0.8333, 0.6667, 0.1828], ["C", 0.8333, 0.1667, 0.1828], ["Si", 1.0, 0.5, 0.2251], ["Si", 0.1667, 0.8333, 0.2251], ["Si", 0.0, 0.0, 0.2251], ["Si", 0.1667, 0.3333, 0.2251], ["Si", 0.3333, 0.6667, 0.2251], ["Si", 0.3333, 0.1667, 0.2251], ["Si", 0.5, 0.5, 0.2251], ["Si", 0.6667, 0.8333, 0.2251], ["Si", 0.5, 1.0, 0.2251], ["Si", 0.6667, 0.3333, 0.2251], ["Si", 0.8333, 0.6667, 0.2251], ["Si", 0.8333, 0.1667, 0.2251], ["C", 0.1667, 0.6667, 0.2392], ["C", 0.3333, 0.0, 0.2392], ["C", 0.1667, 0.1667, 0.2392], ["C", 0.3333, 0.5, 0.2392], ["C", 0.5, 0.8333, 0.2392], ["C", 0.5, 0.3333, 0.2392], ["C", 0.6667, 0.6667, 0.2392], ["C", 0.8333, 0.0, 0.2392], ["C", 0.6667, 0.1667, 0.2392], ["C", 0.8333, 0.5, 0.2392], ["C", 0.0, 0.8333, 0.2392], ["C", 0.0, 0.3333, 0.2392], ["H", 0.1667, 0.6667, 0.2631], ["H", 0.3333, 0.0, 0.2631], ["H", 0.1667, 0.1667, 0.2631], ["H", 0.3333, 0.5, 0.2631], ["H", 0.5, 0.8333, 0.2631], ["H", 0.5, 0.3333, 0.2631], ["H", 0.6667, 0.6667, 0.2631], ["H", 0.8333, 0.0, 0.2631], ["H", 0.6667, 0.1667, 0.2631], ["H", 0.8333, 0.5, 0.2631], ["H", 0.0, 0.8333, 0.2631], ["H", 0.0, 0.3333, 0.2631], ["Y", 0.3097, 0.7774, 0.9329], ["Y", 0.5011, 0.1092, 0.8802], ["O", 0.6738, 0.3305, 0.6491], ["O", 0.1682, 0.8355, 0.6487], ["Y", 0.3614, 0.3167, 0.9329], ["O", 0.4966, 0.5008, 0.6494], ["O", 0.7277, 0.8732, 0.8859], ["O", 0.2131, 0.1162, 0.7676], ["Ga", 0.5326, 0.5315, 0.8605], ["Y", 0.8164, 0.4876, 0.6788], ["Y", 0.8325, 0.1194, 0.869], ["O", 0.6029, 0.4844, 0.7674], ["Y", 0.2758, 0.7028, 0.8021], ["Ga", 0.5332, 0.8209, 0.8649], ["Ga", 0.9694, 0.6857, 0.7876], ["O", 0.8409, 0.184, 0.9632], ["O", 0.5185, 0.6756, 0.8394], ["O", 0.9937, 0.818, 0.8918], ["Y", 0.6522, 0.6772, 0.7969], ["O", 0.0461, 0.3024, 0.883], ["O", 0.4537, 0.1306, 0.7446], ["O", 0.6726, 0.8705, 0.9619], ["O", 0.0694, 0.3462, 0.769], ["O", 0.5175, 0.2935, 0.9031], ["Ga", 0.5136, 0.9952, 0.7422], ["O", 0.0984, 0.6623, 0.7616], ["O", 0.6759, 0.0913, 0.9068], ["O", 0.8418, 0.4896, 0.7967], ["O", 0.8371, 0.7593, 0.8302], ["O", 0.4979, 0.9932, 0.963], ["O", 0.8289, 0.6682, 0.9621], ["O", 0.3829, 0.5962, 0.7777], ["Ga", 0.0322, 0.3281, 0.8097], ["O", 0.1371, 0.3036, 0.6503], ["O", 0.1733, 0.3411, 0.9612], ["O", 0.9521, 0.1951, 0.7111], ["O", 0.4976, 0.9906, 0.6489], ["O", 0.593, 0.7199, 0.7352], ["O", 0.6052, 0.0013, 0.8462], ["Ga", 0.7047, 0.4275, 0.8929], ["O", 0.6995, 0.1141, 0.7603], ["Y", 0.1679, 0.8445, 0.862], ["Ga", 0.5854, 0.5404, 0.7304], ["Ga", 0.2864, 0.1291, 0.7287], ["O", 0.4078, 0.3558, 0.725], ["O", 0.9737, 0.0236, 0.853], ["O", 0.1264, 0.5056, 0.8267], ["Y", 0.2774, 0.3546, 0.7715], ["O", 0.5101, 0.5147, 0.9608], ["O", 0.6236, 0.9869, 0.7084], ["Y", 0.1132, 0.9534, 0.9329], ["Y", 0.6191, 0.7045, 0.9287], ["O", 0.1718, 0.8261, 0.9636], ["O", 0.7467, 0.9263, 0.7897], ["Ga", 0.3994, 0.6607, 0.7377], ["O", 0.4554, 0.7285, 0.9015], ["O", 0.1873, 0.1479, 0.9083], ["O", 0.6805, 0.5924, 0.8891], ["Ga", 0.6964, 0.3859, 0.8248], ["Y", 0.7906, 0.9825, 0.7365], ["Ga", 0.8547, 0.8236, 0.869], ["Y", 0.6801, 0.3247, 0.76], ["O", 0.5714, 0.459, 0.8272], ["O", 0.7186, 0.3241, 0.861], ["O", 0.3299, 0.1612, 0.6491], ["O", 0.3108, 0.0762, 0.8465], ["O", 0.2074, 0.9402, 0.7093], ["O", 0.8382, 0.6777, 0.6485], ["Y", 0.0209, 0.37, 0.9305], ["O", 0.3616, 0.809, 0.7323], ["O", 0.1534, 0.5828, 0.91], ["O", 0.0189, 0.9985, 0.6485], ["O", 0.8872, 0.7879, 0.7726], ["O", 0.8558, 0.9227, 0.695], ["O", 0.315, 0.1471, 0.9633], ["Ga", 0.1721, 0.7722, 0.7277], ["O", 0.266, 0.5045, 0.716], ["O", 0.3183, 0.6553, 0.6497], ["O", 0.1776, 0.1492, 0.6961], ["Ga", 0.8337, 0.5052, 0.9511], ["O", 0.9995, 0.51, 0.6478], ["Y", 0.3251, 0.385, 0.6805], ["O", 0.9871, 0.9921, 0.9635], ["Ga", 0.6447, 0.991, 0.6685], ["O", 0.1614, 0.2506, 0.8145], ["O", 0.3596, 0.4273, 0.8801], ["O", 0.6709, 0.3433, 0.9641], ["Ga", 0.6729, 0.045, 0.9457], ["O", 0.8583, 0.4561, 0.9141], ["Ga", 0.1844, 0.0054, 0.6702], ["Y", 0.0266, 0.4117, 0.727], ["O", 0.3041, 0.9381, 0.9015], ["O", 0.8538, 0.1841, 0.8201], ["Ga", 0.6642, 0.0501, 0.8027], ["O", 0.3209, 0.7662, 0.8506], ["O", 0.1383, 0.8289, 0.8099], ["O", 0.4563, 0.9279, 0.7875], ["O", 0.5895, 0.2105, 0.8044], ["Ga", 0.7555, 0.7555, 0.674], ["Y", 0.2335, 0.5398, 0.8715], ["Ga", 0.1668, 0.6678, 0.6636], ["O", 0.701, 0.594, 0.6981], ["Ga", 0.9843, 0.1186, 0.6769], ["O", 0.8159, 0.3974, 0.7219], ["Y", 0.9666, 0.977, 0.8049], ["Y", 0.1959, 0.2033, 0.8635], ["O", 0.0779, 0.6289, 0.6997], ["Y", 0.3518, 0.059, 0.7985], ["O", 0.8254, 0.1334, 0.6512], ["O", 0.9972, 0.5054, 0.9659], ["O", 0.6579, 0.8282, 0.6499], ["O", 0.3569, 0.6657, 0.9651]]}, "definitions": "The barrier for holes is the channel's valence edge less the insulator's, and that for electrons is the insulator's conduction edge less the channel's. By our own rule, the glass's valence edge passes over one filled level for every 20 anions, which in oxides usually puts it 0.2 to 0.7 eV under the highest, and with nitrogen can put it further. Its conduction edge passes over up to as many empty levels that are spread over fewer than ten atoms.", "run_times": ["r²SCAN and HSE06 on the channel's crystal (8 atoms): 8 s on 16 vCPUs (Intel Xeon).", "melt, quench and vibrations of the glass with PET-MAD, 6 runs (110 atoms): 2,255 to 2,352 s each on 4 vCPUs (AMD EPYC).", "r²SCAN relaxation of the glass in the DFT code, 6 runs (110 atoms): 158 to 882 s each on 16 vCPUs (AMD EPYC, Intel Xeon).", "levels of the glass in the DFT code, once with HSE06 and twice with dielectric-dependent PBE0, 6 runs (110 atoms): 280 to 1,529 s each on 16 vCPUs (AMD EPYC, Intel Xeon).", "melt and quench of the insulator on the channel with PET-MAD, 10 runs (280 atoms): 622 to 1,478 s each on 16 vCPUs (AMD EPYC, Intel Xeon).", "r²SCAN relaxation of the stack in the DFT code, 10 runs (376 atoms): 293 to 908 s each on 16 vCPUs (AMD EPYC, Intel Xeon)."]}